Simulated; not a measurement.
{"series": "The ions of Ni(dmamp)X, in the gas", "what_changes": "the ligand X", "about": "These values are gathered from the members' own records, and the series may have further members that aren't given here. A pair of members is compared in the methods that have both. The methods disagree on it if two put it in opposite orders, each by more than any stated margin, and it's otherwise too close to tell if one is within that margin. Signs are counted likewise. A percentage is null where the mean size is within the margin. Agreement between methods doesn't show that they're right.", "quantities": [{"quantity": "the vertical ionisation energy, in eV", "methods_and_checks": ["Single points in PySCF, in a triple-zeta basis with diffuse functions (quadruple zeta for CCSD(T)), on ωB97X-D3(BJ) structures, with a shared spin–orbit shift and, unless the value is vertical, zero-point energy. A member may never have been made. The check that follows covers only the members that are marked as within it. On 24 measured vertical ionisation energies of transition metals' compounds (d⁰ and d¹⁰ halides and oxides, metallocenes and two carbonyls), ωB97M-V is off by a mean of 0.22 eV (2.3%), which passes the limit of 5% that was set beforehand, as do its trends."], "members": [{"member": "NiH(dmamp) (X = H)", "note": "In ωB97M-V, NiH(dmamp)⁺ at the neutral's structure is a mixture of spins (⟨S²⟩ is 1.03, against 0.75 for a pure doublet), and no energy is corrected for that.", "ωB97M-V": 8.47, "PBE0-D3(BJ)": 8.21, "r²SCAN-D4": 7.76, "B2GP-PLYP-D3(BJ)": 8.67}, {"member": "NiF(dmamp) (X = F)", "note": "In ωB97M-V, NiF(dmamp)⁺ at the neutral's structure is a mixture of spins (⟨S²⟩ is 1.03, against 0.75 for a pure doublet), and no energy is corrected for that. In B2GP-PLYP-D3(BJ), NiF(dmamp)⁺ at the neutral's structure slid away from the electronic state that it started in.", "ωB97M-V": 8.92, "PBE0-D3(BJ)": 8.62, "r²SCAN-D4": 8.03, "B2GP-PLYP-D3(BJ)": 9.25}, {"member": "Ni(OH)(dmamp) (X = OH, hydroxo)", "note": "In ωB97M-V, Ni(OH)(dmamp)⁺ at the neutral's structure is a mixture of spins (⟨S²⟩ is 1.05, against 0.75 for a pure doublet), and no energy is corrected for that. In B2GP-PLYP-D3(BJ), Ni(OH)(dmamp)⁺ at the neutral's structure slid away from the electronic state that it started in.", "ωB97M-V": 8.58, "PBE0-D3(BJ)": 8.27, "r²SCAN-D4": 7.71, "B2GP-PLYP-D3(BJ)": 8.88}, {"member": "Ni(dmamp)2 (X = dmamp, 1-dimethylamino-2-methyl-2-propoxo)", "note": "In the reference determinant of B2GP-PLYP-D3(BJ), Ni(dmamp)2⁺ at the neutral's structure is a mixture of spins (⟨S²⟩ is 1.04, against 0.75 for a pure doublet), which makes B2GP-PLYP-D3(BJ) less sure.", "ωB97M-V": 6.7, "PBE0-D3(BJ)": 6.33, "r²SCAN-D4": 5.91, "B2GP-PLYP-D3(BJ)": 6.65}], "agreement": {"margin": 0.05, "all methods": {"on_each_member's_sign": {"agree": 4, "disagree": 0}, "on_each_pair's_order": {"agree": 5, "disagree": 0, "too_close_to_tell": 1}}, "PBE0-D3(BJ) against ωB97M-V": {"on_each_member's_sign": {"agree": 4, "disagree": 0}, "on_each_pair's_order": {"agree": 6, "disagree": 0}, "mean_difference": -0.31, "mean_absolute_difference_as_percent_of_the_mean_size": 3.8, "mean_absolute_difference_in_changes_between_members_as_percent_of_their_mean_size": 5.0}, "r²SCAN-D4 against ωB97M-V": {"on_each_member's_sign": {"agree": 4, "disagree": 0}, "on_each_pair's_order": {"agree": 5, "disagree": 0, "too_close_to_tell": 1}, "mean_difference": -0.815, "mean_absolute_difference_as_percent_of_the_mean_size": 10.0, "mean_absolute_difference_in_changes_between_members_as_percent_of_their_mean_size": 9.2}, "B2GP-PLYP-D3(BJ) against ωB97M-V": {"on_each_member's_sign": {"agree": 4, "disagree": 0}, "on_each_pair's_order": {"agree": 6, "disagree": 0}, "mean_difference": 0.195, "mean_absolute_difference_as_percent_of_the_mean_size": 2.7, "mean_absolute_difference_in_changes_between_members_as_percent_of_their_mean_size": 18.3}}}, {"quantity": "the adiabatic ionisation energy, in eV", "methods_and_checks": ["Single points in PySCF, in a triple-zeta basis with diffuse functions (quadruple zeta for CCSD(T)), on ωB97X-D3(BJ) structures, with a shared spin–orbit shift and, unless the value is vertical, zero-point energy. A member may never have been made. Each ion has the lowest form that any start reached. Other isomers weren't searched for, and may lie lower. The check that follows covers only the members that are marked as within it. On 23 measured adiabatic ionisation energies of transition metals' compounds (small oxides, carbonyls, Cp compounds and three monofluorides), ωB97M-V is off by a mean of 0.22 eV (2.9%), which passes the limit of 5% that was set beforehand, as do its trends."], "members": [{"member": "NiH(dmamp) (X = H)", "note": "In the reference determinant of B2GP-PLYP-D3(BJ), NiH(dmamp)⁺ is a mixture of spins (⟨S²⟩ is 1.48, against 0.75 for a pure doublet), which makes B2GP-PLYP-D3(BJ) less sure.", "ωB97M-V": 7.93, "PBE0-D3(BJ)": 7.77, "r²SCAN-D4": 7.49, "B2GP-PLYP-D3(BJ)": 8.19}, {"member": "NiF(dmamp) (X = F)", "note": "In the reference determinant of B2GP-PLYP-D3(BJ), NiF(dmamp)⁺ is a mixture of spins (⟨S²⟩ is 1.44, against 0.75 for a pure doublet), which makes B2GP-PLYP-D3(BJ) less sure.", "ωB97M-V": 8.38, "PBE0-D3(BJ)": 8.16, "r²SCAN-D4": 7.62, "B2GP-PLYP-D3(BJ)": 8.9}, {"member": "Ni(OH)(dmamp) (X = OH, hydroxo)", "note": "In the reference determinant of B2GP-PLYP-D3(BJ), Ni(OH)(dmamp)⁺ is a mixture of spins (⟨S²⟩ is 1.35, against 0.75 for a pure doublet), which makes B2GP-PLYP-D3(BJ) less sure.", "ωB97M-V": 8.07, "PBE0-D3(BJ)": 7.82, "r²SCAN-D4": 7.3, "B2GP-PLYP-D3(BJ)": 8.44}, {"member": "Ni(dmamp)2 (X = dmamp, 1-dimethylamino-2-methyl-2-propoxo)", "ωB97M-V": 6.38, "PBE0-D3(BJ)": 6.03, "r²SCAN-D4": 5.64, "B2GP-PLYP-D3(BJ)": 6.2}], "agreement": {"margin": 0.05, "all methods": {"on_each_member's_sign": {"agree": 4, "disagree": 0}, "on_each_pair's_order": {"agree": 5, "disagree": 1}}, "PBE0-D3(BJ) against ωB97M-V": {"on_each_member's_sign": {"agree": 4, "disagree": 0}, "on_each_pair's_order": {"agree": 5, "disagree": 0, "too_close_to_tell": 1}, "mean_difference": -0.245, "mean_absolute_difference_as_percent_of_the_mean_size": 3.2, "mean_absolute_difference_in_changes_between_members_as_percent_of_their_mean_size": 9.8}, "r²SCAN-D4 against ωB97M-V": {"on_each_member's_sign": {"agree": 4, "disagree": 0}, "on_each_pair's_order": {"agree": 5, "disagree": 1}, "mean_difference": -0.678, "mean_absolute_difference_as_percent_of_the_mean_size": 8.8, "mean_absolute_difference_in_changes_between_members_as_percent_of_their_mean_size": 16.4}, "B2GP-PLYP-D3(BJ) against ωB97M-V": {"on_each_member's_sign": {"agree": 4, "disagree": 0}, "on_each_pair's_order": {"agree": 6, "disagree": 0}, "mean_difference": 0.242, "mean_absolute_difference_as_percent_of_the_mean_size": 4.3, "mean_absolute_difference_in_changes_between_members_as_percent_of_their_mean_size": 36.0}}}, {"quantity": "the adiabatic electron affinity, in eV", "methods_and_checks": ["Single points in PySCF, in a triple-zeta basis with diffuse functions (quadruple zeta for CCSD(T)), on ωB97X-D3(BJ) structures, with a shared spin–orbit shift and, unless the value is vertical, zero-point energy. A member may never have been made. Each ion has the lowest form that any start reached. Other isomers weren't searched for, and may lie lower. The check that follows covers only the members that are marked as within it. On 36 measured adiabatic electron affinities of transition metals' compounds (mostly oxides and carbonyls, with only two halides), ωB97M-V is off by a mean of 0.20 eV (9.8%), which passes the limit of 12% that was set beforehand, as do its trends."], "members": [{"member": "NiH(dmamp) (X = H)", "ωB97M-V": 0.88, "PBE0-D3(BJ)": 0.77, "r²SCAN-D4": 0.77, "B2GP-PLYP-D3(BJ)": 1.35}, {"member": "NiF(dmamp) (X = F)", "note": "In the reference determinant of B2GP-PLYP-D3(BJ), NiF(dmamp)⁻ is a mixture of spins (⟨S²⟩ is 1.40, against 0.75 for a pure doublet), which makes B2GP-PLYP-D3(BJ) less sure. In B2GP-PLYP-D3(BJ), NiF(dmamp)⁻ slid away from the electronic state that it started in.", "ωB97M-V": 0.83, "PBE0-D3(BJ)": 0.69, "r²SCAN-D4": 0.68, "B2GP-PLYP-D3(BJ)": 0.3}, {"member": "Ni(OH)(dmamp) (X = OH, hydroxo)", "note": "In the reference determinant of B2GP-PLYP-D3(BJ), Ni(OH)(dmamp)⁻ is a mixture of spins (⟨S²⟩ is 1.50, against 0.75 for a pure doublet), which makes B2GP-PLYP-D3(BJ) less sure. In B2GP-PLYP-D3(BJ), Ni(OH)(dmamp)⁻ slid away from the electronic state that it started in.", "ωB97M-V": 0.62, "PBE0-D3(BJ)": 0.48, "r²SCAN-D4": 0.47, "B2GP-PLYP-D3(BJ)": -0.06}, {"member": "Ni(dmamp)2 (X = dmamp, 1-dimethylamino-2-methyl-2-propoxo)", "ωB97M-V": 0.19, "PBE0-D3(BJ)": 0.2, "r²SCAN-D4": 0.06, "B2GP-PLYP-D3(BJ)": 0.54}], "agreement": {"margin": 0.05, "all methods": {"on_each_member's_sign": {"agree": 3, "disagree": 1}, "on_each_pair's_order": {"agree": 3, "disagree": 2, "too_close_to_tell": 1}}, "PBE0-D3(BJ) against ωB97M-V": {"on_each_member's_sign": {"agree": 4, "disagree": 0}, "on_each_pair's_order": {"agree": 5, "disagree": 0, "too_close_to_tell": 1}, "mean_difference": -0.095, "mean_absolute_difference_as_percent_of_the_mean_size": 15.9, "mean_absolute_difference_in_changes_between_members_as_percent_of_their_mean_size": 21.1}, "r²SCAN-D4 against ωB97M-V": {"on_each_member's_sign": {"agree": 4, "disagree": 0}, "on_each_pair's_order": {"agree": 5, "disagree": 0, "too_close_to_tell": 1}, "mean_difference": -0.135, "mean_absolute_difference_as_percent_of_the_mean_size": 21.4, "mean_absolute_difference_in_changes_between_members_as_percent_of_their_mean_size": 6.1}, "B2GP-PLYP-D3(BJ) against ωB97M-V": {"on_each_member's_sign": {"agree": 3, "disagree": 1}, "on_each_pair's_order": {"agree": 3, "disagree": 2, "too_close_to_tell": 1}, "mean_difference": -0.0975, "mean_absolute_difference_as_percent_of_the_mean_size": 80.6, "mean_absolute_difference_in_changes_between_members_as_percent_of_their_mean_size": 189.9}}}, {"quantity": "the peak of the total cross section for ionisation by electrons, in Å²", "methods_and_checks": ["The binary-encounter-Bethe (BEB) model, on PySCF's Hartree–Fock orbitals with its threshold moved to DFT's ionisation energy, or on G₀W₀'s levels from ωB97X-D3(BJ). Both have core potentials beyond Ne. On 1 measured peak cross section of a transition metal's compound, BEB on Hartree–Fock's levels is off by 0.30 Å² (2.0%), but that is too few to judge."], "members": [{"member": "NiH(dmamp) (X = H)", "BEB on Hartree–Fock's levels": 20.9, "BEB on G₀W₀'s levels": 24.2}, {"member": "NiF(dmamp) (X = F)", "BEB on Hartree–Fock's levels": 20.9, "BEB on G₀W₀'s levels": 24.6}, {"member": "Ni(OH)(dmamp) (X = OH, hydroxo)", "BEB on Hartree–Fock's levels": 22.2, "BEB on G₀W₀'s levels": 26.2}, {"member": "Ni(dmamp)2 (X = dmamp, 1-dimethylamino-2-methyl-2-propoxo)", "BEB on Hartree–Fock's levels": 39.5, "BEB on G₀W₀'s levels": 48.5}], "agreement": {"BEB on G₀W₀'s levels against BEB on Hartree–Fock's levels": {"on_each_member's_sign": {"agree": 4, "disagree": 0}, "on_each_pair's_order": {"agree": 5, "disagree": 0, "too_close_to_tell": 1}, "mean_difference": 5.0, "mean_absolute_difference_as_percent_of_the_mean_size": 19.3, "mean_absolute_difference_in_changes_between_members_as_percent_of_their_mean_size": 30.5}}}, {"quantity": "the mean static electronic polarisability, in Å³", "methods_and_checks": ["ωB97M-V without its VV10 term, in PySCF, with all electrons in x2c-TZVPPall and diffuse functions. The polarisability is the electronic part alone, from the dipole in small static fields. The check that follows covers only the members that are marked as within it. On 16 measured polarisabilities (of hydrides, halides, three metallocenes and OsO4), ωB97M-V is off by a mean of 0.31 Å³ (3.6%), which passes the limit of 6% that was set beforehand, as do its trends."], "members": [{"member": "NiH(dmamp) (X = H)", "ωB97M-V": 17.1}, {"member": "NiF(dmamp) (X = F)", "ωB97M-V": 16.2}, {"member": "Ni(OH)(dmamp) (X = OH, hydroxo)", "ωB97M-V": 17.2}, {"member": "Ni(dmamp)2 (X = dmamp, 1-dimethylamino-2-methyl-2-propoxo)", "ωB97M-V": 29.0}]}]}